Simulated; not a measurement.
{"material": "amorphous Ba₄₀Hf₃₀Zr₃₀ oxide", "nominal_atomic_percent": {"Ba": 15.38, "Hf": 11.54, "O": 61.54, "Zr": 11.54}, "how_its_cells_were_made": "The learned potential PET-MAD-S 1.6 cooled 6 melts of about 104 atoms (starting temperature 4300 to 4500 K) at 95 to 99 K/ps, with its pressure corrected to DFT's, to 45% of their starting temperature, and then to 300 K in a few ps. VASP, in r²SCAN+rVV10 without spin, then relaxed each glass's atoms and volume at 0 K. Springs kept the hot anions from pairing. So fast a quench leaves more disorder than a real glass has, and the composition may really crystallise or unmix.", "cell": "Number 1 of 6. One cell's values scatter about the glass's.", "atoms_in_the_cell": {"Ba": 16, "Hf": 12, "O": 64, "Zr": 12}, "structure": {"method": "A learned potential's quench, last relaxed in r²SCAN+rVV10 by our DFT code.", "cubic_cell_side_angstrom": 11.999, "positions_angstrom": {"Ba": [[10.51, 0.86, 2.13], [2.54, 6.09, 7.75], [7.46, 6.86, 4.49], [2.9, 1.21, 7.26], [11.39, 8.73, 10.91], [9.99, 4.81, 1.66], [7.6, 1.57, 7.19], [1.61, 10.5, 1.33], [11.58, 2.82, 8.4], [5.98, 9.52, 2.03], [5.51, 4.82, 1.52], [5.35, 9.99, 7.39], [2.33, 6.43, 0.64], [1.65, 4.15, 4.08], [7.68, 10.55, 10.87], [4.59, 3.5, 9.87]], "Hf": [[10.53, 11.69, 8.76], [1.36, 1.07, 10.89], [2.76, 9.45, 9.76], [9.78, 9.8, 5.17], [10.49, 3.6, 5.03], [10.06, 8.86, 2.18], [7.58, 3.4, 4.16], [7.95, 7.12, 11.96], [3.06, 10.68, 4.54], [5.44, 7.11, 10.08], [11.54, 0.38, 5.93], [11.98, 7.41, 4.38]], "O": [[4.97, 2.18, 2.05], [6.06, 4.71, 3.99], [2.04, 8.78, 11.5], [8.59, 1.0, 0.33], [10.04, 3.7, 10.71], [9.67, 9.95, 9.28], [10.07, 0.87, 7.23], [6.63, 2.67, 11.61], [0.44, 5.9, 11.15], [10.89, 7.08, 2.58], [7.73, 6.17, 1.6], [11.93, 5.37, 8.34], [2.66, 3.86, 1.7], [10.17, 7.15, 8.89], [1.1, 1.2, 0.92], [5.47, 5.79, 8.45], [1.82, 2.38, 9.56], [11.33, 9.27, 3.86], [7.79, 2.88, 2.29], [2.82, 10.42, 7.8], [3.82, 7.88, 9.09], [5.09, 0.87, 8.99], [6.19, 2.19, 5.1], [9.02, 4.83, 4.21], [3.69, 5.79, 5.35], [2.99, 9.37, 3.05], [1.35, 11.29, 5.39], [7.55, 3.33, 9.09], [7.02, 8.59, 9.0], [9.05, 2.27, 5.01], [8.33, 6.62, 7.16], [8.18, 9.64, 6.47], [3.79, 3.68, 7.33], [8.68, 8.9, 0.64], [0.06, 2.33, 5.81], [10.97, 10.34, 6.82], [4.71, 10.18, 10.07], [5.83, 11.81, 0.16], [6.76, 4.24, 6.51], [2.43, 11.42, 10.59], [4.49, 11.78, 5.41], [3.45, 1.61, 11.66], [10.32, 7.82, 5.8], [4.05, 9.07, 5.39], [0.93, 8.93, 8.87], [10.32, 11.67, 4.53], [0.45, 0.01, 7.81], [4.96, 7.28, 2.99], [11.54, 0.46, 10.33], [8.83, 0.74, 9.53], [1.29, 8.23, 5.82], [11.28, 3.24, 3.24], [4.41, 5.83, 11.17], [11.12, 10.21, 1.22], [9.88, 6.63, 11.6], [8.61, 9.23, 3.54], [9.8, 4.25, 7.0], [3.68, 2.68, 4.61], [11.66, 5.53, 5.32], [6.18, 8.12, 11.73], [1.68, 6.78, 3.41], [3.17, 0.23, 3.03], [6.45, 0.13, 2.89], [7.34, 6.08, 10.26]], "Zr": [[4.51, 0.05, 10.65], [7.31, 5.15, 8.2], [10.86, 5.56, 10.2], [4.98, 1.11, 3.93], [8.44, 2.37, 10.67], [2.97, 1.97, 1.57], [1.02, 9.83, 7.1], [8.7, 8.51, 8.06], [3.47, 7.53, 4.19], [4.83, 4.05, 5.66], [6.78, 1.35, 1.24], [10.5, 6.1, 7.04]]}}, "density": {"method": "The volume that VASP's r²SCAN+rVV10 gave after the learned potential's quench.", "known_error": "It was 4% from the measured density (root mean square) in 45 oxide glasses and dense films.", "g_per_cm3": 6.21}, "thermal_conductivity": {"method": "Calculated by the harmonic theory of Allen and Feldman, in r²SCAN+rVV10 without spin, by our plane-wave PAW DFT code. That relaxed the cell's atoms again at its volume, to 0.003 eV/Å, and found its force constants by perturbation theory, at 500 eV and Γ. They were interpolated to 4×4×4 wavevectors, with the long-ranged forces of the Born charges. A mode's diffusivity sums its couplings to the others by the heat flux, and we gave that sum's delta function a Gaussian's standard deviation of 0.86 meV, which is four spacings of the lower half of the modes. The modes have Bose–Einstein statistics, and the structure is frozen at every temperature. Anharmonicity, the long free paths of sound waves, any electrons' heat and a film's interfaces are left out.", "known_error": "It usually reads low, and it failed its check on films. For about 55 bulk oxide glasses at room temperature, it gave a median 0.8 of the measured value, and 0.65 to 1.1 for eight in ten. About a quarter of those were measured as diffusivities, which we multiplied by our own heat capacities. For 19 oxide and nitride films the median was 0.8 too, but that range was 0.5 to 1.6, and it predicted the changes between one laboratory's films no better than assuming none. In–Zn and In–Ga–Zn oxides read 0.45 to 0.75, and no oxide of Hf or Zr could be checked. Other temperatures are nearly unchecked, and the cold values can be much lower still, as Si₃N₄'s was at 100 K.", "at_300_k_w_per_m_k": 0.556, "along_x_y_and_z_at_300_k_w_per_m_k": [0.527, 0.573, 0.569], "by_temperature_w_per_m_k": {"100 K": 0.313, "150 K": 0.407, "200 K": 0.475, "250 K": 0.523, "300 K": 0.556, "400 K": 0.597, "500 K": 0.619, "600 K": 0.632}}, "dielectric_response": {"method": "Perturbation theory in r²SCAN+rVV10 by our DFT code, on a shifted 2×2×2 mesh, with the ions' part from the harmonic modes at Γ. One soft mode can dominate that part in a cell.", "known_error": "These weren't themselves checked against measurements. In 356 oxide cells both constants were a median 2% above those of a method in VASP, whose static constant erred by about 25% against measured oxides. That one was 1.6 to 1.8 times too high for five of nine films with much La or Zr, and only 0.4 to 0.6 of the four highest measured constants, those of Nb₂O₅, SrTa₂O₆, LaLuO₃ and a bismuth borate.", "electronic_dielectric_constant": 3.74, "static_dielectric_constant": 15.9, "mean_born_charges_e": {"Ba": 2.76, "Hf": 4.46, "O": -2.38, "Zr": 4.56}}, "run_times": ["r²SCAN+rVV10 relaxation, perturbation theory with a field and Allen–Feldman sums in our DFT code (104 atoms): 1,039 s on 16 vCPUs (AMD EPYC)."]}